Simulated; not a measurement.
{"material": "amorphous Sc₀.₈Ti₀.₂O₁.₆ on monolayer MoTe₂", "family": "amorphous insulators on monolayer channels", "design": {"channel": "MoTe2", "host": "Sc", "guest": "Ti", "share": 0.2, "nitrogen": 0}, "what": "one cell of amorphous Sc₀.₈Ti₀.₂O₁.₆", "formula": "Sc32Ti8O64", "method": "Quenched from the melt with the learned potential PET-MAD, which also gave the vibrations, and relaxed with its cell in r²SCAN (our DFT code). The gap with vibrations is from one snapshot, so its difference from the gap at rest is noisy. A gap is at Γ. It passes over one filled level for every 20 anions, and up to as many empty ones that are spread over fewer than ten atoms. The optical permittivity is from r²SCAN in VASP.", "check_against_measurements": {"summary": "This method failed its check, against 20 barriers for holes by photoemission on MoS₂ and WS₂ of one or more layers. A change of insulator was 1.31 eV off (root mean square), where 0.5 was allowed and predicting no change gives 1.28. The values were 1.0 eV off, and the worst, one each of TiO₂ and ZnO, 2.5 eV. Three changes of channel on silica were 0.95 eV off, against 0.57. Six conduction edges by internal photoemission were from 0.4 eV too low to 1.4 eV too high. These figures are from before hydrogen was tethered to the anions in the melt. The channel's gap, which the barrier for electrons subtracts, is unchecked, as are the density, the permittivity and the bonds.", "properties": {}}, "caveats": ["By our own rule, a cell is partly crystallised if its cations' strongest Bragg peak is over half a perfect crystal's. Glassy ones have 0.15 to 0.4 of it, and some lie between.", "The hybrid's gaps of these glasses can miss those of real films by about 2 eV either way. Silica's is 9.9 eV against a measured 8.9 (Afanas'ev and Stesmans, 2000)."], "quench_ps": 13.8, "partly_crystallised": false, "density_g_cm3": 3.658, "optical_permittivity_zz": 4.414, "gap_ev": {"r2scan": 3.617, "hse06": 4.85, "dielectric_dependent_pbe0": 5.392, "dielectric_dependent_pbe0_with_vibrations": 5.102}, "cations": {"Sc": {"anions_around": 5.969, "median_bond_angstrom": 2.107}, "Ti": {"anions_around": 5.25, "median_bond_angstrom": 1.947}}, "largest_force_left_ev_angstrom": 0.035, "structure_from_learned_potential": {"lattice_angstrom": [[10.891, 0.0, 0.0], [0.0, 10.891, 0.0], [0.0, 0.0, 10.891]], "sites_fractional": [["Sc", 0.1378, 0.5852, 0.2848], ["Sc", 0.9123, 0.7231, 0.0337], ["O", 0.3428, 0.9799, 0.3718], ["Ti", 0.2969, 0.8557, 0.2717], ["O", 0.0619, 0.3897, 0.2506], ["O", 0.1325, 0.1009, 0.5985], ["O", 0.0294, 0.8286, 0.6537], ["Sc", 0.8599, 0.6548, 0.323], ["O", 0.913, 0.396, 0.5232], ["Ti", 0.6652, 0.312, 0.3297], ["Sc", 0.4856, 0.0506, 0.4656], ["O", 0.8135, 0.029, 0.2702], ["Ti", 0.5674, 0.3303, 0.5903], ["Sc", 0.9073, 0.9964, 0.9042], ["Sc", 0.5803, 0.5685, 0.3218], ["Sc", 0.4034, 0.679, 0.0437], ["O", 0.3777, 0.8458, 0.1238], ["O", 0.5016, 0.9319, 0.5959], ["O", 0.7209, 0.7472, 0.0567], ["O", 0.6399, 0.4538, 0.696], ["O", 0.494, 0.393, 0.3083], ["Sc", 0.188, 0.5007, 0.0108], ["Sc", 0.7692, 0.1586, 0.1215], ["O", 0.2833, 0.8333, 0.8752], ["Sc", 0.9624, 0.2442, 0.6639], ["O", 0.8242, 0.2801, 0.2777], ["O", 0.846, 0.5493, 0.9742], ["Sc", 0.9658, 0.4679, 0.8483], ["Ti", 0.1445, 0.7814, 0.5219], ["O", 0.9545, 0.0707, 0.7468], ["O", 0.509, 0.572, 0.1503], ["O", 0.6287, 0.1963, 0.4587], ["O", 0.6047, 0.2302, 0.1978], ["O", 0.6788, 0.7264, 0.3283], ["Sc", 0.906, 0.4262, 0.1271], ["O", 0.5264, 0.9238, 0.8638], ["Sc", 0.3766, 0.9322, 0.7348], ["Sc", 0.0874, 0.4766, 0.5449], ["O", 0.2393, 0.7353, 0.3753], ["O", 0.3401, 0.347, 0.7915], ["O", 0.839, 0.8273, 0.8534], ["O", 0.0265, 0.8799, 0.0072], ["Sc", 0.2077, 0.9253, 0.0178], ["Sc", 0.6535, 0.7868, 0.866], ["O", 0.667, 0.4277, 0.4673], ["O", 0.8877, 0.8115, 0.2181], ["O", 0.087, 0.6078, 0.8889], ["Sc", 0.32, 0.2136, 0.916], ["O", 0.6375, 0.9975, 0.0996], ["O", 0.8299, 0.9146, 0.5499], ["O", 0.2971, 0.3473, 0.0616], ["O", 0.163, 0.916, 0.2038], ["O", 0.6693, 0.7562, 0.6884], ["Sc", 0.4636, 0.4947, 0.8124], ["O", 0.5661, 0.4111, 0.9576], ["Sc", 0.2268, 0.6821, 0.7865], ["Sc", 0.1969, 0.0975, 0.4129], ["O", 0.4812, 0.182, 0.9917], ["O", 0.2845, 0.2167, 0.2758], ["O", 0.848, 0.336, 0.768], ["Sc", 0.6968, 0.2998, 0.8628], ["O", 0.0841, 0.9292, 0.4469], ["O", 0.3144, 0.0993, 0.7698], ["Sc", 0.9831, 0.9758, 0.1993], ["O", 0.4827, 0.664, 0.4582], ["O", 0.2451, 0.6191, 0.1385], ["O", 0.045, 0.3787, 0.0028], ["O", 0.3242, 0.5731, 0.9116], ["O", 0.7268, 0.1105, 0.9095], ["Sc", 0.3316, 0.3403, 0.3971], ["Sc", 0.6151, 0.7946, 0.5142], ["Sc", 0.7069, 0.8713, 0.2184], ["Ti", 0.9965, 0.9901, 0.5921], ["O", 0.0216, 0.6331, 0.4282], ["O", 0.0602, 0.1342, 0.2848], ["O", 0.5859, 0.2277, 0.7115], ["O", 0.2664, 0.8347, 0.6146], ["O", 0.7835, 0.3194, 0.0312], ["O", 0.0927, 0.3672, 0.7092], ["O", 0.5506, 0.6456, 0.9158], ["O", 0.978, 0.6018, 0.174], ["O", 0.203, 0.1078, 0.0197], ["Sc", 0.8538, 0.7574, 0.67], ["Sc", 0.4776, 0.3439, 0.1162], ["Sc", 0.1551, 0.2406, 0.1486], ["Ti", 0.3597, 0.588, 0.5437], ["O", 0.3998, 0.6318, 0.6978], ["O", 0.8987, 0.5745, 0.7029], ["O", 0.7818, 0.6406, 0.513], ["O", 0.9135, 0.1429, 0.5092], ["O", 0.2482, 0.5043, 0.4186], ["O", 0.9281, 0.0882, 0.0631], ["Sc", 0.7667, 0.0504, 0.442], ["Sc", 0.9818, 0.2756, 0.3782], ["O", 0.4186, 0.424, 0.5655], ["O", 0.1479, 0.2998, 0.4814], ["Sc", 0.6678, 0.5598, 0.0418], ["Ti", 0.7878, 0.4979, 0.5969], ["Sc", 0.2539, 0.2423, 0.6565], ["Ti", 0.5778, 0.0505, 0.9592], ["O", 0.6189, 0.9452, 0.3879], ["O", 0.1846, 0.6182, 0.612], ["O", 0.3689, 0.1917, 0.5149], ["O", 0.7415, 0.5072, 0.2313]]}, "structure_after_r2scan": {"lattice_angstrom": [[10.958, -0.037, 0.114], [-0.037, 10.883, -0.008], [0.114, -0.008, 10.833]], "sites_fractional": [["Sc", 0.1388, 0.5864, 0.2863], ["Sc", 0.9098, 0.722, 0.0375], ["O", 0.3374, 0.988, 0.3633], ["Ti", 0.2916, 0.8601, 0.2676], ["O", 0.0712, 0.3943, 0.2479], ["O", 0.1233, 0.1047, 0.6036], ["O", 0.0233, 0.828, 0.6497], ["Sc", 0.8685, 0.666, 0.3369], ["O", 0.9236, 0.3946, 0.5223], ["Ti", 0.6705, 0.336, 0.3165], ["Sc", 0.4828, 0.0512, 0.4577], ["O", 0.8147, 0.0351, 0.2707], ["Ti", 0.5705, 0.3208, 0.5918], ["Sc", 0.9045, 0.9931, 0.902], ["Sc", 0.5686, 0.585, 0.3155], ["Sc", 0.397, 0.6937, 0.0326], ["O", 0.3714, 0.8591, 0.1184], ["O", 0.4985, 0.9338, 0.5925], ["O", 0.7246, 0.7466, 0.0605], ["O", 0.6386, 0.4489, 0.704], ["O", 0.4971, 0.4049, 0.3026], ["Sc", 0.1864, 0.5023, 0.0117], ["Sc", 0.7681, 0.1585, 0.1195], ["O", 0.2909, 0.824, 0.8829], ["Sc", 0.9646, 0.24, 0.659], ["O", 0.832, 0.2885, 0.2689], ["O", 0.8437, 0.5482, 0.9805], ["Sc", 0.9639, 0.4655, 0.8516], ["Ti", 0.1467, 0.7804, 0.5246], ["O", 0.9408, 0.0676, 0.7406], ["O", 0.5095, 0.6197, 0.1542], ["O", 0.619, 0.1948, 0.459], ["O", 0.6084, 0.2266, 0.2053], ["O", 0.6888, 0.7261, 0.3381], ["Sc", 0.9031, 0.4244, 0.1284], ["O", 0.5285, 0.9194, 0.8656], ["Sc", 0.3801, 0.9282, 0.7375], ["Sc", 0.0923, 0.474, 0.5472], ["O", 0.2424, 0.7383, 0.3769], ["O", 0.3499, 0.3404, 0.7822], ["O", 0.8395, 0.8232, 0.8528], ["O", 0.0243, 0.88, 0.0025], ["Sc", 0.2041, 0.9259, 0.0159], ["Sc", 0.6562, 0.7854, 0.8689], ["O", 0.6832, 0.4095, 0.4787], ["O", 0.8909, 0.8166, 0.2216], ["O", 0.087, 0.6045, 0.8889], ["Sc", 0.3235, 0.21, 0.911], ["O", 0.6404, 0.9928, 0.1021], ["O", 0.8264, 0.9132, 0.5429], ["O", 0.2928, 0.3481, 0.0443], ["O", 0.1553, 0.9101, 0.2008], ["O", 0.6694, 0.7599, 0.6891], ["Sc", 0.4677, 0.49, 0.8199], ["O", 0.5614, 0.4069, 0.9671], ["Sc", 0.23, 0.6777, 0.7873], ["Sc", 0.1932, 0.0981, 0.4225], ["O", 0.4732, 0.1686, 0.0002], ["O", 0.3128, 0.2378, 0.2512], ["O", 0.8464, 0.3394, 0.7598], ["Sc", 0.6947, 0.3005, 0.8627], ["O", 0.0895, 0.932, 0.4497], ["O", 0.3116, 0.0924, 0.7681], ["Sc", 0.9828, 0.9822, 0.1974], ["O", 0.4825, 0.6711, 0.4622], ["O", 0.2397, 0.6277, 0.1359], ["O", 0.0426, 0.3788, 0.0048], ["O", 0.3237, 0.57, 0.9113], ["O", 0.7236, 0.111, 0.9124], ["Sc", 0.3345, 0.3432, 0.3989], ["Sc", 0.6155, 0.8003, 0.5173], ["Sc", 0.7106, 0.8707, 0.2219], ["Ti", 0.9864, 0.9858, 0.5873], ["O", 0.0284, 0.6421, 0.435], ["O", 0.0732, 0.1377, 0.2818], ["O", 0.5903, 0.2206, 0.7151], ["O", 0.2632, 0.8323, 0.6254], ["O", 0.7869, 0.3178, 0.0253], ["O", 0.0957, 0.3629, 0.7075], ["O", 0.5513, 0.6433, 0.9142], ["O", 0.9676, 0.5993, 0.1867], ["O", 0.2006, 0.1089, 0.0175], ["Sc", 0.8528, 0.7506, 0.669], ["Sc", 0.4558, 0.3097, 0.1364], ["Sc", 0.16, 0.2465, 0.142], ["Ti", 0.3634, 0.5849, 0.5459], ["O", 0.4023, 0.6256, 0.6993], ["O", 0.9013, 0.5728, 0.7082], ["O", 0.7879, 0.6296, 0.5206], ["O", 0.9135, 0.1429, 0.5019], ["O", 0.2497, 0.5051, 0.4178], ["O", 0.9263, 0.0881, 0.0598], ["Sc", 0.7596, 0.0589, 0.4417], ["Sc", 0.985, 0.2779, 0.3731], ["O", 0.4262, 0.4224, 0.5549], ["O", 0.1521, 0.2969, 0.4733], ["Sc", 0.6581, 0.558, 0.0444], ["Ti", 0.7921, 0.4859, 0.6064], ["Sc", 0.2519, 0.2382, 0.6574], ["Ti", 0.5777, 0.0448, 0.9635], ["O", 0.6181, 0.9454, 0.3844], ["O", 0.1886, 0.6165, 0.6132], ["O", 0.3586, 0.1867, 0.5095], ["O", 0.7184, 0.4925, 0.2312]]}, "run_times": ["r²SCAN and HSE06 on the channel in our DFT code, 2 runs (3 to 12 atoms): 17 to 235 s each on 16 vCPUs (AMD EPYC, Intel Xeon).", "melt, quench and vibrations of the glass with PET-MAD, 6 runs (104 atoms): 1,713 to 5,032 s each on 4 vCPUs (AMD EPYC).", "r²SCAN relaxation of the glass in our DFT code, 6 runs (104 atoms): 136 to 363 s each on 16 vCPUs (AMD EPYC).", "levels of the glass in our DFT code, once with HSE06 and twice with dielectric-dependent PBE0, 6 runs (104 atoms): 237 to 515 s each on 16 vCPUs (AMD EPYC, Intel Xeon).", "melt and quench of the film with PET-MAD, 16 runs (155 atoms): 1,728 to 3,609 s each on 4 vCPUs (AMD EPYC).", "relaxation of the sheet on the film with PET-MAD and D3, 16 runs (191 atoms): 370 to 751 s each on 4 vCPUs (AMD EPYC, Intel Xeon).", "r²SCAN+rVV10 relaxation of the stack in our DFT code, 16 runs (191 atoms): 115 to 387 s each on 16 vCPUs (AMD EPYC, Intel Xeon)."]}